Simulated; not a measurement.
{"formula": "ScAlSi2", "space_group": "I-4m2", "property": "orbital make-up of the electronic states", "method": {"name": "r²SCAN, with Löwdin's projections of the states", "program": "our DFT code", "known_error": "In our tests on 61 crystals, our DFT code and VASP agreed within 0.05 eV on a centre and 1 point on a share nine times in ten, but another choice of orbitals often changes a share by 10 to 60% of itself, and typically moves a centre by 0.1 eV, or by 0.3 for an early metal's d and 0.7 for a metal's p."}, "notes": ["Our DFT code projects the states on free atoms' orbitals, made orthogonal by Löwdin's method, and our own script averages over energy, so counts and shares are approximate.", "A shell's centre is the mean energy of the middle 80% of its filled states, over all its element's atoms, and its marks are the means around their 10% and 90% points. Its count includes its share of the bonds, so a formally empty shell has one too.", "Energies are from the Fermi level, and states are counted down to −17 eV. A shell may have gaps between its marks, so its centre is a mean and needn't be a level. Weight in a distant band can pull a mark far out, and the centre too.", "Densities of states are of both spins, and are converged to about 5%, except beside narrow peaks and in dips. Those at the Fermi level are averaged over about 0.1 eV, so beside a steep edge they take in its tail.", "The rest of the states lies in shells that aren't named, such as most elements' outer s, or in no orbital, as between the atoms. Most metals' empty p shells aren't projected on, so their neighbours' counts and shares take in part of that weight.", "The d shell of Sc is wide enough to take in part of the neighbours' states, so its weight in the filled states and at the Fermi level can be too high."], "values": {"filled_shells": {"Sc 3d": {"electrons_per_atom": 2.3, "centre_eV": -2.84, "lower_mark_eV": -7.3, "upper_mark_eV": -0.7}, "Al 3p": {"electrons_per_atom": 2.1, "centre_eV": -5.16, "lower_mark_eV": -10.6, "upper_mark_eV": -1.7}, "Si 3p": {"electrons_per_atom": 2.8, "centre_eV": -4.11, "lower_mark_eV": -8.5, "upper_mark_eV": -1.2}}, "states_at_the_fermi_level_per_eV_per_atom": 0.36, "mean_states_per_eV_per_atom_in_ranges_from_the_fermi_level": {"−1.5 to 0 eV": 0.28, "−0.3 to 0 eV": 0.26, "0 to 0.3 eV": 0.43, "0 to 1.5 eV": 0.51}, "shares_at_the_fermi_level_percent": {"Si 3p": 44, "Sc 3d": 31, "Al 3p": 5, "the rest": 20}, "states_at_the_fermi_level_per_eV_per_atom_of_its_element": {"Sc 3d": 0.46, "Al 3p": 0.068, "Si 3p": 0.32}}, "structure": {"cell": {"a": 3.787, "c": 8.77}, "sites": [["Sc", "2a", 0, 0, 0], ["Al", "2c", 0, 0.5, 0.25], ["Si", "2b", 0, 0, 0.5], ["Si", "2d", 0, 0.5, 0.75]], "relaxed_in": "r²SCAN", "starting_structure": "a calculated one from the Alexandria database"}, "ground_state": {"method": "r²SCAN", "program": "our DFT code", "energy_above_hull_meV_per_atom": 148, "magnetic_order": "none"}, "notes_on_the_results": {"notes": ["Within 1.5 eV of the Fermi level the density of states, per eV and atom and averaged over about 0.1 eV, is highest (0.70) at the upper end of that range. Within 1.5 eV of the Fermi level it is lowest (0.19) at −0.50 eV."]}, "run_times": {"this_property": ["Our DFT code, r²SCAN single point with density of states (4 atoms, 10×10×10 k-mesh, 19×19×19 k-mesh for the density of states): 32 s on 4 vCPUs (Intel Xeon)."]}}